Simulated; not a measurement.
{"formula": "SrMo2(PO4)3", "space_group": "R-3c", "property": "surface energy and work function", "of": {"face": "(0 1 -1 2)", "terminations": ["Sr, with O at 0.09 Å beneath it as cut", "O, with PO2 at 1.22 Å beneath it as cut"]}, "method": {"name": "r²SCAN on a slab", "program": "dft", "known_error": "In our r²SCAN tests on four faces of Fe and Ni, work functions were 0.25 to 1.0 eV too low, and Fe's mean surface energy matched measurement; other magnets' are untested."}, "notes": ["The slab was started in the crystal's magnetic order, and no other was tried at the face.", "The surface stress is rough: in our test on one face of a metal, it went from 0.8 to 1.9 N/m with the mesh and the thickness.", "The moments are sizes, for each element's outermost atoms, however deep those lie. Each is within a sphere whose radius is about 0.4 of its atom's shortest bond, so a change in that bond at the face changes the value by that alone.", "The cut breaks 7.6 Sr–O (2.56 to 2.57 Å) and 5.0 Mo–O (2.09 Å) bonds per nm², for the two new faces together.", "The slab's two sides differ, so its energy and stress are their means, and any pair of numbers is in the order of the terminations.", "The slab's atoms weren't shaken in DFT, so any distortion that orders the orbitals at the face may have been missed. In our tests with a U on six faces whose ions have a choice of orbitals, shaking lowered two surface energies, by 12 and 23%.", "The slab is bare and stoichiometric. A learned potential (PET-OMat) chose its cut and starting positions, from which r²SCAN relaxed it, with its middle held. A reconstruction may have been missed, and no other thickness was tried.", "The remaining notes are on the crystal's structure and ground state.", "Without a U, r²SCAN can turn an insulating oxide or halide with moments into a metal.", "r²SCAN can give a metal moments that are too large, or that the real one lacks, and can choose the wrong order."], "caution": "Some of these results are doubtful; see the notes after them.", "structure": {"cell": {"a": 8.702, "c": 22.944}, "sites": [["Sr", "6b", 0, 0, 0], ["Mo", "12c", 0, 0, 0.1472], ["P", "18e", 0.2891, 0, 0.25], ["O", "36f", 0.0232, 0.1913, 0.9118], ["O", "36f", 0.027, 0.2085, 0.1946]], "relaxed_in": "r²SCAN", "starting_structure": "a calculated one from the Materials Cloud three-dimensional crystals database, as copied in the data set Massive Atomic Diversity", "slab": {"atoms": 72, "thickness_A": 12.7, "surface_cell": {"a": 8.68, "b": 9.14, "gamma": 90.0}}}, "values": {"mean_surface_energy_J_per_m2": 1.02, "work_function_eV": null, "mean_tensile_surface_stress_averaged_over_directions_N_per_m": -0.2, "outer_atoms_move_out_from_slab_middle_A": [{"Sr": -0.97}, {"O": -0.14}], "moment_within_spheres_of_topmost_atoms_μB": [{"Mo": 1.54}, {"Mo": 1.03}], "their_moment_within_spheres_in_the_crystal_μB": [{"Mo": 1.39}, {"Mo": 1.39}]}, "ground_state": {"method": "r²SCAN", "program": "dft", "energy_above_hull_meV_per_atom": 10, "magnetic_order": "ferromagnetic", "kind_of_order_is_decided_in_this_method": false}, "notes_on_the_results": {"notes": ["The crystal has next to no gap, but the slab has one of 0.40 eV, and its Fermi level is taken at the middle of that. So its levels are unreliable, and aren't given as values.", "Relaxing moves Sr atoms by up to 1.2 Å, so the values are of a face that has rearranged, and may no longer end as it was cut.", "In r²SCAN+U (U = 2.7 eV on Mo) the crystal has a gap of 1.39 eV. Here it's relaxed and cut without the U, since our slabs can't be started from the orbitals that it fills with one. The slab's d or f electrons may still have settled in other orbitals than the crystal's, which isn't checked directly.", "Another cut of this face gives 0.95 J/m².", "The remaining notes are on the crystal's structure and ground state.", "The magnetic order is undecided, since the lowest states are too close to rank with confidence.", "A distortion to a lower symmetry strains the crystal by up to 0.4% and shifts atoms by up to 0.04 Å, which is averaged out in the structure that is given.", "The ground state's Fermi level lies about 0.2 eV below a gap of about 1.6 eV, with 2 holes between them for every 36 atoms."]}, "run_times": {"this_property": ["The learned potential PET-OMat, first guess at the structure, which DFT may not use (36 atoms): 9 s on 4 vCPUs (AMD EPYC).", "The learned potential PET-OMat, screening and relaxations of candidate slabs, 4 runs: from 2.6 min (at most 96 atoms, 1 face) to 19 min (at most 200 atoms, 10 faces) on 16 vCPUs, summing to 29 min.", "r²SCAN relaxation in a fixed cell, 4 runs (spin-polarised, cell with vacuum): from 71 min (72 atoms, 20 k-points, 12 steps) to 2.7 h (72 atoms, 25 k-points, 14 steps) on 16 vCPUs, summing to 7.5 h.", "r²SCAN single point (108 atoms, 35 k-points, spin-polarised, cell with vacuum): 7.4 min on 32 vCPUs (Intel Xeon).", "r²SCAN single point, 6 runs (spin-polarised): from 6.4 min (36 atoms, 462 k-points) to 69 min (72 atoms, 49 k-points, cell with vacuum) on 16 vCPUs, summing to 2.8 h.", "r²SCAN single point with band energies (72 atoms, 42 k-points, bands at 14 k-points, spin-polarised, cell with vacuum): 20 min on 16 vCPUs (Intel Xeon).", "Together these used 181 vCPU-hours.", "These runs were for 4 cuts of its faces together."]}}